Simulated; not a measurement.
{"formula": "Ni2MnS6", "space_group": "C2/m", "property": "Bader charges", "method": {"name": "r²SCAN+rVV10, with Bader's analysis of the density", "program": "our DFT code", "known_error": "In our tests on over 100 crystals, our DFT code's and VASP's mean charges of an element differed by 0.01 e in the median, and by about 0.3 e at most, in perchlorates, where our DFT code's match a calculation with all the electrons."}, "notes": ["Sites are numbered by element in the order of the structure's list, and are given only where an element's atoms differ by 0.05 e or more.", "A Bader charge is not an oxidation state: in a salt it's usually smaller, and in an alloy it also counts how the atoms share the space.", "Our own script averages the atoms' charges, and gives any maximum of the density on a bond between two like atoms of a non-metal or metalloid to those atoms.", "The remaining notes are on the crystal's structure and ground state.", "r²SCAN+rVV10 can choose the wrong magnetic order, or give one to a crystal that really has none."], "caution": "The crystal's structure or ground state is in some doubt; see the notes after the results.", "structure": {"cell": {"a": 11.296, "b": 3.313, "c": 9.464, "beta": 116.48}, "sites": [["Ni", "4i", 0.333, 0, 0.6661], ["Mn", "2a", 0, 0, 0], ["S", "4i", 0.015, 0, 0.2531], ["S", "4i", 0.3164, 0, 0.4218], ["S", "4i", 0.3387, 0, 0.9098]], "relaxed_in": "r²SCAN+rVV10", "starting_structure": "a calculated one from the Alexandria database"}, "values": {"mean_charges_e": {"Ni": 0.75, "Mn": 1.33, "S": -0.47}, "charges_of_unlike_sites_e": {"S1": -0.49, "S2": -0.34, "S3": -0.59}, "mean_basin_volumes_Å3": {"Ni": 8.9, "Mn": 8.8, "S": 22.0}}, "ground_state": {"method": "r²SCAN+rVV10", "program": "our DFT code", "energy_above_hull_meV_per_atom": 96, "magnetic_order": "antiferromagnetic"}, "notes_on_the_results": {"notes": ["The remaining notes are on the crystal's structure and ground state.", "In its magnetic order, a distortion shifts atoms by up to 0.01 Å, which is averaged out in the structure that is given.", "Calculated moments can open a gap as narrow as this crystal's in one that is really a metal, as r²SCAN's do in TaSe₂, though a real gap may also be wider."]}, "run_times": {"this_property": ["Our DFT code, r²SCAN+rVV10 single point with Bader charges (36 atoms, 256 k-points, spin-polarised): 14 min on 16 vCPUs (AMD EPYC)."]}}